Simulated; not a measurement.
{"formula": "CoPt3", "space_group": "Pm-3m", "property": "magnetic moments under pressure", "method": {"name": "r²SCAN, from cells of slightly less and more volume with the shape and atoms relaxed, at 0 K", "program": "dft", "known_error": "In our tests of r²SCAN on three strongly magnetic metals, the net moment's fall with pressure was within 12% of the measured one in two of them, but three times too small in YFe₂, and in 29 crystals whose d ln m/d ln V was 1 or more, another meta-GGA found no magnetic order in half, and typically differed by a factor of two in the rest."}, "notes": ["The values leave out spin–orbit coupling.", "The remaining notes are on the crystal's structure and ground state.", "r²SCAN can give a metal moments that are too large, or that the real one lacks, and can choose the wrong order."], "caution": "The crystal's structure or ground state is in some doubt; see the notes after the results.", "values": {"log_moment_slope_with_log_volume": 0.48, "hydrostatic_bulk_modulus_GPa": 243}, "structure": {"cell": {"a": 3.871}, "sites": [["Co", "1a", 0, 0, 0], ["Pt", "3c", 0, 0.5, 0.5]], "relaxed_in": "r²SCAN", "starting_structure": "a measured one from the Crystallography Open Database"}, "ground_state": {"method": "r²SCAN", "program": "dft", "energy_above_hull_meV_per_atom": 0, "magnetic_order": "ferromagnetic"}, "notes_on_the_results": {"notes": ["With 2% less and more volume (steps of 0.02 in ln V), and the shape and atoms relaxed, in the same magnetic order, the pressure changes by +5.12 and −4.62 GPa, which is a bulk modulus of 243 GPa.", "The integral of the spin density's size, which is 0.84 μB per atom, changes by −0.97% when squeezed and by +0.96% when stretched, so d ln m/d ln V is 0.48. The net moment changes by −0.026 and +0.026 μB per formula unit.", "The remaining notes are on the crystal's structure and ground state.", "Learned potentials relaxed some other structures of this formula and put them higher, and DFT didn't calculate them, so one may still be lower."]}, "run_times": {"this_property": ["r²SCAN relaxation in a fixed cell, 3 runs (4 atoms, 3,456 k-points, spin-polarised, 1 step): 8 to 33 s each on 16 vCPUs (AMD EPYC), summing to 50 s."]}}